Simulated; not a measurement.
{"formula": "Pr5As2O10Cl", "space_group": "C2/m", "property": "phonon spectrum", "method": {"name": "harmonic phonons by finite displacements in r²SCAN", "program": "Our DFT code for the forces and phonopy 4.13 for the interpolation, with our own scripts for the force constants and sums", "known_error": "In our tests of r²SCAN, 11 of 136 crystals with a measured structure had an imaginary mode, and in 7 crystals whose lowest mode was at 20i to 73i cm⁻¹, VASP's lay within 9 cm⁻¹ of it."}, "notes": ["The force constants are from frozen waves at 6 distinct wavevectors, on a superlattice that is at least 11 Å across.", "The LO–TO splitting is from Born charges and ε∞ found by perturbation theory in our DFT code with r²SCAN.", "The optical frequencies at Γ are without the shift of the longitudinal modes.", "The zone's boundary is listed only where a wave doubles the cell.", "The dispersion's lines are in the reciprocal axes of the conventional cell, and run from Γ up to the wave that doubles the primitive cell. A point with * is interpolated, which is least sure for the lowest branches, and can make a real mode imaginary. At ζ = 0 the longitudinal modes have their shift for that direction.", "A negative frequency is an imaginary one.", "Wavevectors q are in the reciprocal axes of the conventional cell.", "Our tests of these vibrations against measurement had no crystal with a partly filled 4f shell in the core.", "The remaining notes are on the crystal's structure and ground state.", "Pr is calculated as trivalent, with its 4f electrons held in the core, so their moment and levels are left out. Its PAW file is pslibrary's, regenerated with an added f projector that was set by agreement with VASP.", "Pr's filled 4f level can really lie above the anions' bands, and narrow the gap greatly.", "The gap in r²SCAN is usually too narrow, unless a real 4f level lies inside it."], "caution": "Some of these results are doubtful; see the notes after them.", "values": {"has_imaginary_modes": true, "most_imaginary_frequency_cm-1": -22, "most_imaginary_at": "q = (1/2, 1/2, 0)", "highest_frequency_cm-1": 762, "optical_frequencies_at_gamma_cm-1": [45, 53, 85, 93, 108, 109, 113, 116, 136, 140, 143, 147, 153, 158, 162, 177, 180, 194, 198, 201, 203, 208, 212, 241, 256, 261, 262, 297, 309, 319, 332, 333, 333, 367, 368, 381, 389, 399, 420, 429, 453, 475, 512, 538, 546, 556, 565, 612, 638, 722, 753], "highest_longitudinal_frequency_at_gamma_cm-1": 762, "frequencies_at_zone_boundary_cm-1": {"q = (1/2, 1/2, 0)": [-22, 68, 70, 81, 87, 88, 91, 98, 112, 112, 125, 128, 135, 137, 142, 146, 152, 173, 178, 184, 192, 197, 198, 205, 212, 223, 240, 252, 258, 302, 313, 328, 333, 350, 359, 367, 371, 391, 402, 405, 408, 428, 432, 472, 475, 480, 503, 524, 602, 608, 623, 662, 733, 734], "q = (1/2, 1/2, 1/2)": [-6, 60, 80, 82, 83, 92, 96, 96, 106, 110, 114, 120, 136, 139, 145, 146, 168, 173, 180, 184, 185, 194, 197, 204, 221, 222, 234, 237, 265, 305, 318, 328, 331, 350, 357, 370, 371, 392, 401, 405, 407, 426, 430, 473, 474, 482, 508, 522, 602, 604, 629, 654, 732, 736], "q = (0, 0, 1/2)": [24, 40, 42, 61, 73, 78, 85, 104, 107, 111, 127, 127, 136, 140, 148, 151, 158, 160, 168, 194, 196, 196, 206, 207, 216, 218, 230, 256, 265, 276, 297, 307, 320, 323, 325, 337, 368, 369, 391, 391, 407, 429, 444, 463, 513, 533, 540, 551, 558, 563, 634, 637, 734, 752], "q = (1, 0, 1/2)": [24, 49, 62, 73, 74, 75, 107, 114, 119, 121, 122, 123, 124, 133, 135, 137, 143, 172, 172, 173, 193, 194, 205, 208, 219, 222, 251, 254, 258, 272, 303, 310, 318, 327, 339, 352, 362, 367, 382, 405, 414, 423, 430, 469, 481, 504, 530, 554, 559, 566, 662, 678, 745, 747], "q = (1, 0, 0)": [28, 46, 61, 67, 68, 83, 98, 107, 112, 122, 123, 129, 129, 134, 138, 144, 150, 169, 184, 185, 187, 197, 203, 207, 212, 228, 235, 240, 246, 270, 306, 313, 318, 325, 340, 347, 359, 378, 385, 389, 411, 424, 440, 466, 486, 512, 539, 553, 559, 566, 645, 693, 743, 748]}, "dispersion_cm-1": {"(ζ, 0, 0)": {"ζ = 0": [0, 0, 0, 45, 58, 85, 93, 109, 111, 113, 116, 135, 140, 144, 149, 153, 158, 162, 177, 182, 195, 198, 201, 203, 208, 219, 241, 256, 262, 291, 297, 309, 319, 333, 333, 367, 368, 375, 381, 389, 410, 429, 435, 453, 498, 512, 538, 546, 556, 565, 638, 684, 745, 753], "ζ = 1/2*": [29, 37, 45, 54, 78, 90, 90, 103, 109, 114, 124, 129, 130, 137, 138, 149, 154, 166, 174, 187, 190, 202, 202, 211, 214, 216, 236, 243, 268, 273, 299, 311, 319, 329, 336, 352, 370, 380, 382, 386, 413, 426, 434, 461, 495, 509, 541, 549, 558, 565, 640, 689, 746, 750], "ζ = 1": [28, 46, 61, 67, 68, 83, 98, 107, 112, 122, 123, 129, 129, 134, 138, 144, 150, 169, 184, 185, 187, 197, 203, 207, 212, 228, 235, 240, 246, 270, 306, 313, 318, 325, 340, 347, 359, 378, 385, 389, 411, 424, 440, 466, 486, 512, 539, 553, 559, 566, 645, 693, 743, 748]}, "(0, ζ, 0)": {"ζ = 0": [0, 0, 0, 53, 74, 85, 93, 108, 109, 113, 116, 135, 141, 143, 147, 153, 158, 163, 177, 180, 194, 198, 201, 203, 208, 212, 241, 258, 261, 262, 307, 314, 319, 332, 333, 367, 368, 377, 381, 399, 420, 429, 436, 453, 475, 512, 538, 546, 565, 612, 638, 650, 722, 753], "ζ = 1/2*": [-20, 61, 75, 82, 90, 95, 100, 104, 107, 108, 113, 125, 128, 130, 139, 150, 164, 171, 182, 188, 193, 197, 198, 201, 213, 222, 237, 244, 259, 301, 310, 330, 349, 350, 358, 363, 374, 384, 396, 406, 411, 428, 429, 463, 476, 499, 502, 518, 603, 609, 621, 667, 731, 733], "ζ = 1": [28, 46, 61, 67, 68, 83, 98, 107, 112, 122, 123, 129, 129, 134, 138, 144, 150, 169, 184, 185, 187, 197, 203, 207, 212, 228, 235, 240, 246, 270, 306, 313, 318, 325, 340, 347, 359, 378, 385, 389, 411, 424, 440, 466, 486, 512, 539, 553, 559, 566, 645, 693, 743, 748]}, "(0, 0, ζ)": {"ζ = 0": [0, 0, 0, 45, 72, 85, 93, 108, 109, 116, 116, 135, 140, 143, 147, 153, 158, 162, 177, 189, 198, 201, 201, 203, 208, 219, 241, 256, 262, 278, 297, 309, 319, 333, 333, 335, 367, 368, 381, 389, 409, 429, 453, 453, 512, 535, 546, 546, 556, 565, 633, 638, 734, 753], "ζ = 1/4*": [15, 25, 44, 46, 70, 83, 84, 107, 108, 116, 119, 130, 140, 146, 147, 151, 158, 165, 165, 192, 198, 199, 204, 206, 211, 216, 241, 247, 272, 273, 297, 308, 319, 326, 329, 336, 368, 369, 387, 390, 408, 429, 447, 460, 512, 534, 542, 550, 557, 564, 633, 638, 734, 752], "ζ = 1/2": [24, 40, 42, 61, 73, 78, 85, 104, 107, 111, 127, 127, 136, 140, 148, 151, 158, 160, 168, 194, 196, 196, 206, 207, 216, 218, 230, 256, 265, 276, 297, 307, 320, 323, 325, 337, 368, 369, 391, 391, 407, 429, 444, 463, 513, 533, 540, 551, 558, 563, 634, 637, 734, 752]}}, "density_of_states": {"bin_width_cm-1": 40, "percent_of_modes": [2, 6, 12, 11, 10, 9, 5, 4, 7, 7, 6, 3, 4, 3, 3, 3, 2, 0, 4], "percent_imaginary": 0.4}, "mean_frequency_cm-1": null, "zero_point_energy_meV_per_atom": null, "vibrational_entropy_J_per_K_mol_atoms": null, "isochoric_heat_capacity_J_per_K_mol_atoms": null}, "structure": {"cell": {"a": 12.607, "b": 5.738, "c": 9.162, "beta": 116.93}, "sites": [["Pr", "2a", 0, 0, 0], ["Pr", "4i", 0.2515, 0, 0.8687], ["Pr", "4i", 0.5023, 0, 0.2944], ["As", "4i", 0.2165, 0, 0.3901], ["O", "4i", 0.3574, 0, 0.3936], ["O", "8j", 0.1197, 0.2539, 0.9158], ["O", "8j", 0.143, 0.2322, 0.2485], ["Cl", "2c", 0, 0, 0.5]], "relaxed_in": "r²SCAN", "starting_structure": "a calculated one from the Materials Project"}, "ground_state": {"method": "r²SCAN", "program": "our DFT code", "energy_above_hull_meV_per_atom": 0, "magnetic_order_without_4f_moments": "none"}, "notes_on_the_results": {"notes": ["There are imaginary modes at 2 of the 6 wavevectors that were calculated. The lowest calculated mode is 22i cm⁻¹ at q = (1/2, 1/2, 0). It has 79% of its kinetic energy on Cl and 12% on Pr. Cl moves furthest. So the crystal would probably distort at 0 K, unless zero-point motion prevents it. Heat can make such a structure stable, which harmonic phonons can't show.", "The sums over the modes don't count as values, since they need every mode to be real. With every imaginary mode, which is 0.4% of all, taken as a real one of the same size, the sums over the zone give a mean frequency of 293 cm⁻¹, a zero-point energy of 54.5 meV per atom, and at 298 K an entropy of 24.9 and a heat capacity of 20.5 J/(K·mol of atoms). The lowest gap in the spectrum runs from 694 to 722 cm⁻¹."]}, "run_times": {"this_property": ["Our DFT code, r²SCAN single point, 37 runs (18 atoms, 48 k-points): 28 to 41 s each on 4 vCPUs (AMD EPYC), summing to 22 min.", "Our DFT code, r²SCAN single point, 108 runs (36 atoms, 24 k-points): 20 to 39 s each on 16 vCPUs, summing to 51 min.", "Our DFT code, r²SCAN DFPT permittivity and Born charges with their ground state (18 atoms, 36 k-points, 96-point k-mesh for the field's response in a reduced basis): 12 min on 4 vCPUs (Intel Xeon Platinum 8375C).", "phonopy, phonon spectrum and thermal properties from given force constants (18 atoms): 9 s on 4 vCPUs (AMD EPYC).", "phonopy, phonon density of states from given force constants (18 atoms): 4 s on 4 vCPUs (AMD EPYC).", "phonopy, phonon dispersion from given force constants (18 atoms): 2 s on 4 vCPUs (AMD EPYC).", "Together these used 16 vCPU-hours."]}}